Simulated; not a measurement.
{"material": "V₃Rh on ZnO(10-10)", "family": "contacts to zinc oxide and gallium oxide", "design": {"semiconductor": "ZnO", "face": "(10-10)", "contact": "V3Rh"}, "name": "V₃Rh on ZnO(10-10)", "semiconductor": "ZnO", "semiconductor_face": "(10-10)", "contact": "V3Rh", "contact_structure": "relaxed from COD 1538188", "contact_space_group": "Pm-3n", "spin": "none, so any magnetic order is left out", "terminating_element": null, "segregated_element": null, "method": "Periodic cells of alternating semiconductor and contact, each with two interfaces and its own orientation of the contact, which takes the strain. The learned potential PET-MAD chose each cell's endings and arrangement. Our DFT code then relaxed all but the semiconductor's middle in r²SCAN (PAW, 480 eV). A barrier joins r²SCAN's Fermi level to the bulk's HSE06 band edges through the electrostatic potential in that middle, with spin–orbit coupling in the valence edge. It and the interface energy are means of the cell's two interfaces. The interface energy is against the bulk semiconductor and the strained contact, whose strain energy is the learned potential's, at the chemical potentials given, which are in the middle of any range that is left free, and against the pure element for any added atoms. That with no reservoir has each cell at the potentials that favour it least, of those that the two crystals allow. A relaxation has settled once its forces are under 0.12 eV/Å and the next step promises under 0.03 eV, or once they are under 0.35 eV/Å and two steps have gained under 0.03 eV.", "check_against_measurements": {"summary": "This method failed its comparison with measurements on such contacts. Against published electron barriers of 28 contacts on ZnO and β-Ga₂O₃, it was 0.57 eV off (root mean square), and 0.28 eV too low on average. The difference between two contacts was 0.75 eV off, which is worse than the 0.25 eV of predicting none, as it makes barriers vary with the metal far more than measured ones do. Compounds and interface energies are unchecked. That comparison came before the search was made to favour stoichiometric faces, and a rerun of most of its cases was still worse than predicting none. The calculated gaps of ZnO and β-Ga₂O₃ are only 2.50 and 4.19 eV, against a measured 3.35 (as quoted in Allen's thesis, University of Canterbury, 2008) and 4.88 (as quoted by Mock et al., Physical Review B 96, 245205, 2017), so hole barriers are probably too low. So these values are this method's, and aren't known to be a real contact's.", "properties": {}}, "notes": ["with one cell, the barrier is that of the arrangement found, and another search could give a different one", "every interface is clean and at 0 K; the search lets the outer 3 to 4 Å of each crystal mix, which for a reactive metal can take up most or all of the contact, as that may be only 11 Å thick", "the search is short and can miss the lowest arrangement, and the barriers have no image lowering or band bending", "the k-mesh is shifted to leave out the zone's centre, so states at a band's very edge aren't sampled; a negative barrier means that the Fermi level lies in the band, and its size is rough", "VASP supplied the band edges' small steps from the k-mesh to the true extrema, and the spin–orbit shift", "in choosing the cells, any more or less O than a stoichiometric face has was priced at whichever end of the semiconductor's range of chemical potentials favours it least"], "caution": "Some of these results are doubtful; see the notes after them.", "electron_barrier_eV": -0.01, "hole_barrier_eV": 2.51, "hse06_band_gap_eV": 2.5, "interface_energy_J_per_m2": 1.34, "interface_energy_with_no_reservoir_J_per_m2": 1.37, "values_are": "means over the cells", "cells_without_a_result": 0, "barrier_standard_error_eV": 0.27, "barrier_standard_error_is": "from the 0.27 eV by which such a contact's cells usually scatter", "chemical_potentials_against_the_elements_eV": {"Zn": -1.64, "O": -1.64, "V": -0.24, "Rh": -0.73}, "cells": [{"contact_face": "(100)", "contact_strains_percent": [3.8, -3.5], "area_angstrom2": 67.7, "formula": "O72Rh21V62Zn72", "electron_barrier_eV": -0.01, "hole_barrier_eV": 2.51, "interface_energy_J_per_m2": 1.34, "rough_electron_barriers_at_the_semiconductors_upper_and_lower_faces_from_the_field_in_its_middle_eV": [-0.06, 0.05], "k_mesh": [4, 4, 1], "largest_force_eV_per_angstrom": 0.119, "relaxation_settled": true, "thickest_mixed_layer_angstrom": 0.9, "contact_atoms": 83, "contact_atoms_over_3.6_angstrom_from_the_semiconductors": 57, "structure_from_the_learned_potential": {"lattice_angstrom": [[-6.478, 0.0, 0.0], [-3.239, -10.451, 0.0], [2.668, 2.176, 41.818]], "species": ["Rh", "V", "Rh", "V", "V", "V", "Rh", "V", "V", "V", "V", "V", "V", "Rh", "V", "Rh", "V", "V", "V", "V", "Rh", "V", "O", "O", "O", "Zn", "Zn", "O", "Zn", "Zn", "O", "Zn", "Zn", "O", "Zn", "Zn", "O", "O", "O", "O", "O", "O", "Zn", "Zn", "Zn", "Zn", "Zn", "Zn", "O", "Zn", "Zn", "O", "O", "O", "O", "O", "O", "O", "Zn", "Zn", "Zn", "Zn", "Zn", "O", "Zn", "O", "Zn", "O", "Zn", "O", "Zn", "O", "Zn", "O", "Zn", "O", "Zn", "O", "Zn", "O", "Zn", "O", "Zn", "O", "Zn", "O", "Zn", "O", "Zn", "O", "Zn", "O", "Zn", "O", "Zn", "O", "Zn", "O", "Zn", "O", "Zn", "O", "Zn", "O", "Zn", "O", "Zn", "O", "Zn", "O", "Zn", "O", "Zn", "O", "Zn", "O", "Zn", "O", "Zn", "O", "Zn", "O", "Zn", "O", "Zn", "O", "Zn", "Zn", "Zn", "Zn", "O", "O", "O", "O", "O", "O", "Zn", "O", "Zn", "Zn", "O", "Zn", "Zn", "Zn", "Zn", "O", "O", "Zn", "O", "O", "O", "O", "Zn", "Zn", "Zn", "O", "O", "Zn", "Zn", "V", "O", "O", "Zn", "Zn", "O", "O", "Zn", "V", "V", "V", "V", "V", "Rh", "Rh", "Rh", "V", "V", "V", "V", "V", "Rh", "V", "V", "V", "V", "Rh", "V", "Rh", "V", "V", "V", "Rh", "Rh", "Rh", "V", "V", "V", "V", "V", "V", "V", "V", "V", "V", "V", "V", "V", "V", "V", "Rh", "Rh", "Rh", "V", "V", "V", "Rh", "Rh", "Rh", "V", "V", "V", "V", "V", "V", "V", "V", "V"], "cartesian_positions_angstrom": [[-2.531, -3.026, -16.236], [-6.597, -3.894, -16.211], [-5.781, -6.487, -16.213], [-8.206, -5.611, -16.213], [-4.994, -2.127, -16.168], [-3.319, -7.402, -16.165], [-9.013, -9.982, -16.09], [-4.965, -9.118, -16.094], [-3.334, -0.425, -16.041], [-4.161, -4.715, -14.998], [-7.301, -8.325, -14.917], [-0.967, -1.23, -14.894], [-4.98, -7.292, -13.947], [-2.466, -6.6, -13.937], [-3.319, -2.126, -13.912], [-5.835, -3.024, -13.884], [-1.731, -3.92, -13.869], [-6.58, -5.621, -13.87], [-5.041, -0.403, -13.722], [-3.352, -9.132, -13.704], [-5.689, -9.898, -13.543], [-4.05, -4.893, -12.755], [-3.616, -0.996, -12.471], [-5.493, -6.02, -12.341], [-2.197, -4.859, -12.276], [-1.074, -1.84, -12.293], [-7.65, -8.048, -12.249], [-8.852, -9.764, -12.179], [-4.814, -2.693, -11.7], [-4.956, -8.28, -11.623], [-8.019, -7.333, -10.399], [-8.141, -5.345, -10.376], [-4.946, 0.003, -10.33], [-1.558, -1.984, -10.36], [-1.69, -0.028, -10.271], [-4.914, -5.327, -10.177], [-4.816, -7.285, -10.015], [-4.865, -1.941, -9.997], [-6.566, -4.664, -9.407], [-3.239, -4.655, -9.384], [-6.556, -9.869, -9.387], [-3.306, -9.866, -9.34], [-3.145, -2.662, -9.337], [-3.106, -7.904, -9.28], [-6.538, -2.677, -9.263], [-6.528, -7.897, -9.218], [-3.259, -0.046, -7.467], [-3.235, -5.253, -7.458], [-3.206, -2.023, -7.489], [-6.502, -5.242, -7.454], [-6.498, -0.041, -7.448], [-3.196, -7.231, -7.458], [-6.496, -2.021, -7.44], [-6.489, -7.218, -7.422], [-4.866, -4.615, -6.576], [-4.883, -9.834, -6.561], [-8.108, -9.854, -6.553], [-1.63, -4.611, -6.543], [-4.842, -2.63, -6.543], [-4.836, -7.852, -6.53], [-1.626, -2.635, -6.484], [-8.092, -7.878, -6.475], [-1.62, -5.222, -4.647], [-8.096, -7.198, -4.657], [-4.859, -5.219, -4.665], [-4.856, -7.201, -4.685], [-8.097, -10.46, -4.65], [-4.855, -1.987, -4.692], [-4.86, -10.437, -4.661], [-1.62, -1.966, -4.661], [-3.239, -7.831, -3.74], [-3.239, -9.811, -3.74], [-6.478, -7.831, -3.74], [-6.478, -9.811, -3.74], [-6.478, -2.605, -3.74], [-6.478, -4.585, -3.74], [-3.239, -2.605, -3.74], [-3.239, -4.585, -3.74], [-6.478, -5.218, -1.87], [-6.478, -7.198, -1.87], [-3.239, -5.218, -1.87], [-3.239, -7.198, -1.87], [-6.478, -10.444, -1.87], [-3.239, -1.973, -1.87], [-3.239, -10.444, -1.87], [-6.478, -1.973, -1.87], [-8.097, -7.831, -0.935], [-8.097, -9.811, -0.935], [-4.858, -7.831, -0.935], [-4.858, -9.811, -0.935], [-4.858, -2.605, -0.935], [-4.858, -4.585, -0.935], [-1.619, -2.605, -0.935], [-1.619, -4.585, -0.935], [-4.858, -5.218, 0.935], [-4.858, -7.198, 0.935], [-1.619, -5.218, 0.935], [-8.097, -7.198, 0.935], [-4.858, -10.444, 0.935], [-1.619, -1.973, 0.935], [-8.097, -10.444, 0.935], [-4.858, -1.973, 0.935], [-6.478, -7.831, 1.87], [-6.478, -9.811, 1.87], [-3.239, -7.831, 1.87], [-3.239, -9.811, 1.87], [-3.239, -2.605, 1.87], [-3.239, -4.585, 1.87], [-6.478, -2.605, 1.87], [-6.478, -4.585, 1.87], [-3.239, -5.218, 3.74], [-3.239, -7.198, 3.74], [-6.478, -5.218, 3.74], [-6.478, -7.198, 3.74], [-3.239, -10.444, 3.74], [-6.478, -1.973, 3.74], [-6.478, -10.444, 3.74], [-3.239, -1.973, 3.74], [-4.857, -7.846, 4.652], [-4.855, -9.825, 4.7], [-8.1, -7.824, 4.663], [-8.099, -9.803, 4.669], [-1.618, -2.601, 4.665], [-1.621, -4.585, 4.677], [-4.859, -2.606, 4.644], [-4.856, -4.583, 4.654], [-4.839, -5.258, 6.469], [-4.876, -0.014, 6.501], [-8.101, -5.233, 6.516], [-1.6, -0.014, 6.556], [-4.852, -1.988, 6.528], [-1.608, -1.996, 6.568], [-4.862, -7.234, 6.556], [-8.134, -7.216, 6.568], [-6.449, -4.595, 7.401], [-6.496, -9.841, 7.446], [-6.5, -7.87, 7.427], [-3.253, -4.618, 7.458], [-3.248, -2.631, 7.44], [-6.451, -2.608, 7.467], [-3.213, -9.856, 7.528], [-3.263, -7.881, 7.495], [-6.336, -5.295, 9.176], [-3.336, -0.034, 9.266], [-3.301, -5.291, 9.271], [-6.521, -7.237, 9.328], [-3.29, -2.022, 9.336], [-6.373, -0.038, 9.396], [-6.387, -2.03, 9.382], [-3.339, -7.259, 9.43], [-1.569, -4.618, 9.994], [-4.872, -9.87, 10.103], [-1.617, -2.562, 10.222], [-8.138, -7.758, 10.266], [-4.968, -7.924, 10.33], [-4.851, -4.75, 10.352], [-8.046, -9.714, 10.373], [-4.832, -2.718, 10.395], [-1.928, -0.333, 11.722], [-7.62, -4.925, 11.762], [-8.313, -6.544, 12.146], [-5.772, -7.71, 12.194], [-4.84, -5.478, 12.242], [-7.913, -9.838, 12.335], [-4.491, -2.546, 12.337], [-6.335, -0.632, 12.394], [-1.68, -2.657, 12.635], [-7.056, -6.97, 13.67], [-5.529, -8.684, 13.734], [-2.435, -5.301, 13.762], [-5.566, -1.786, 13.8], [-3.958, -3.476, 13.83], [-6.44, -4.292, 13.87], [-3.056, -0.775, 13.921], [-3.059, -7.912, 13.914], [-0.609, 0.02, 13.94], [-4.747, -6.052, 14.923], [-7.938, -9.533, 14.981], [-1.506, -2.614, 15.092], [-7.151, -5.248, 16.115], [-6.343, -7.829, 16.122], [-2.292, -6.926, 16.141], [-3.938, -1.74, 16.171], [-3.917, -8.668, 16.172], [-2.317, 0.026, 16.208], [-6.337, -0.851, 16.202], [-5.529, -3.441, 16.205], [-3.106, -4.349, 16.207], [-4.737, -6.082, 17.324], [-1.483, -2.595, 17.37], [-7.966, -9.553, 17.345], [-6.352, -4.348, 18.533], [-3.111, -0.852, 18.546], [-3.107, -7.81, 18.537], [-5.533, -1.728, 18.567], [-5.545, -8.681, 18.535], [-2.295, -5.218, 18.538], [-3.919, -3.467, 18.555], [-0.676, 0.032, 18.544], [-7.154, -6.949, 18.523], [-4.728, -6.085, 19.696], [-1.486, -2.595, 19.722], [-7.965, -9.551, 19.703], [-7.153, -5.219, 20.912], [-3.916, -1.718, 20.912], [-3.913, -8.68, 20.923], [-5.54, -3.467, 20.904], [-2.302, 0.038, 20.909], [-2.301, -6.948, 20.928], [-3.108, -4.344, 20.908], [-6.351, -0.838, 20.912], [-6.348, -7.815, 20.922], [-4.727, -6.085, 22.143], [-1.489, -2.595, 22.095], [-7.964, -9.549, 22.144], [-6.347, -4.337, 23.273], [-3.106, -0.841, 23.27], [-3.108, -7.818, 23.335], [-5.541, -1.717, 23.251], [-5.537, -8.68, 23.321], [-2.297, -5.22, 23.284], [-3.918, -3.462, 23.254], [-0.685, 0.046, 23.284], [-7.15, -6.95, 23.313], [-4.712, -6.094, 24.513], [-1.494, -2.593, 24.428], [-7.966, -9.535, 24.51]]}, "structure_relaxed_in_r2scan": {"lattice_angstrom": [[-6.478, 0.0, 0.0], [-3.239, -10.451, 0.0], [2.681, 2.251, 41.865]], "species": ["Rh", "V", "Rh", "V", "V", "V", "Rh", "V", "V", "V", "V", "V", "V", "Rh", "V", "Rh", "V", "V", "V", "V", "Rh", "V", "O", "O", "O", "Zn", "Zn", "O", "Zn", "Zn", "O", "Zn", "Zn", "O", "Zn", "Zn", "O", "O", "O", "O", "O", "O", "Zn", "Zn", "Zn", "Zn", "Zn", "Zn", "O", "Zn", "Zn", "O", "O", "O", "O", "O", "O", "O", "Zn", "Zn", "Zn", "Zn", "Zn", "O", "Zn", "O", "Zn", "O", "Zn", "O", "Zn", "O", "Zn", "O", "Zn", "O", "Zn", "O", "Zn", "O", "Zn", "O", "Zn", "O", "Zn", "O", "Zn", "O", "Zn", "O", "Zn", "O", "Zn", "O", "Zn", "O", "Zn", "O", "Zn", "O", "Zn", "O", "Zn", "O", "Zn", "O", "Zn", "O", "Zn", "O", "Zn", "O", "Zn", "O", "Zn", "O", "Zn", "O", "Zn", "O", "Zn", "O", "Zn", "O", "Zn", "O", "Zn", "Zn", "Zn", "Zn", "O", "O", "O", "O", "O", "O", "Zn", "O", "Zn", "Zn", "O", "Zn", "Zn", "Zn", "Zn", "O", "O", "Zn", "O", "O", "O", "O", "Zn", "Zn", "Zn", "O", "O", "Zn", "Zn", "V", "O", "O", "Zn", "Zn", "O", "O", "Zn", "V", "V", "V", "V", "V", "Rh", "Rh", "Rh", "V", "V", "V", "V", "V", "Rh", "V", "V", "V", "V", "Rh", "V", "Rh", "V", "V", "V", "Rh", "Rh", "Rh", "V", "V", "V", "V", "V", "V", "V", "V", "V", "V", "V", "V", "V", "V", "V", "Rh", "Rh", "Rh", "V", "V", "V", "Rh", "Rh", "Rh", "V", "V", "V", "V", "V", "V", "V", "V", "V"], "cartesian_positions_angstrom": [[-2.502, -3.078, -16.23], [-6.575, -3.941, -16.255], [-5.76, -6.53, -16.247], [-8.18, -5.661, -16.271], [-4.97, -2.183, -16.196], [-3.312, -7.47, -16.219], [-8.998, -10.042, -16.113], [-4.939, -9.174, -16.099], [-3.318, -0.471, -16.061], [-4.113, -4.737, -15.002], [-7.315, -8.374, -14.93], [-0.912, -1.288, -14.893], [-4.971, -7.361, -14.009], [-2.492, -6.653, -14.038], [-3.268, -2.118, -13.951], [-5.806, -3.08, -13.919], [-1.705, -3.978, -13.822], [-6.582, -5.664, -13.949], [-5.002, -0.392, -13.725], [-3.385, -9.232, -13.655], [-5.717, -9.947, -13.446], [-4.048, -5.015, -12.76], [-3.616, -1.107, -12.45], [-5.52, -6.158, -12.457], [-2.332, -4.546, -12.14], [-1.012, -1.735, -12.327], [-7.718, -8.018, -12.283], [-8.826, -9.846, -12.149], [-4.868, -2.784, -11.691], [-4.984, -8.184, -11.635], [-8.024, -7.254, -10.406], [-8.163, -5.264, -10.374], [-4.94, 0.028, -10.336], [-1.536, -1.884, -10.371], [-1.692, 0.073, -10.372], [-4.894, -5.171, -10.224], [-4.818, -7.162, -10.021], [-4.858, -1.907, -10.007], [-6.577, -4.601, -9.38], [-3.216, -4.572, -9.313], [-6.552, -9.804, -9.388], [-3.311, -9.797, -9.35], [-3.12, -2.587, -9.364], [-3.119, -7.832, -9.315], [-6.542, -2.612, -9.277], [-6.518, -7.818, -9.255], [-3.254, 0.002, -7.504], [-3.231, -5.215, -7.457], [-3.201, -1.972, -7.48], [-6.505, -5.205, -7.476], [-6.502, 0.006, -7.49], [-3.196, -7.195, -7.45], [-6.495, -1.973, -7.429], [-6.492, -7.183, -7.42], [-4.871, -4.583, -6.56], [-4.882, -9.802, -6.556], [-8.11, -9.83, -6.552], [-1.623, -4.579, -6.518], [-4.838, -2.596, -6.563], [-4.838, -7.821, -6.549], [-1.625, -2.604, -6.495], [-8.093, -7.854, -6.492], [-1.619, -5.221, -4.658], [-8.097, -7.196, -4.647], [-4.86, -5.211, -4.682], [-4.856, -7.195, -4.675], [-8.097, -10.454, -4.673], [-4.855, -1.981, -4.682], [-4.86, -10.428, -4.682], [-1.62, -1.956, -4.646], [-3.239, -7.831, -3.74], [-3.239, -9.811, -3.74], [-6.478, -7.831, -3.74], [-6.478, -9.811, -3.74], [-6.478, -2.605, -3.74], [-6.478, -4.585, -3.74], [-3.239, -2.605, -3.74], [-3.239, -4.585, -3.74], [-6.478, -5.218, -1.87], [-6.478, -7.198, -1.87], [-3.239, -5.218, -1.87], [-3.239, -7.198, -1.87], [-6.478, -10.444, -1.87], [-3.239, -1.973, -1.87], [-3.239, -10.444, -1.87], [-6.478, -1.973, -1.87], [-8.097, -7.831, -0.935], [-8.097, -9.811, -0.935], [-4.858, -7.831, -0.935], [-4.858, -9.811, -0.935], [-4.858, -2.605, -0.935], [-4.858, -4.585, -0.935], [-1.619, -2.605, -0.935], [-1.619, -4.585, -0.935], [-4.858, -5.218, 0.935], [-4.858, -7.198, 0.935], [-1.619, -5.218, 0.935], [-8.097, -7.198, 0.935], [-4.858, -10.444, 0.935], [-1.619, -1.973, 0.935], [-8.097, -10.444, 0.935], [-4.858, -1.973, 0.935], [-6.478, -7.831, 1.87], [-6.478, -9.811, 1.87], [-3.239, -7.831, 1.87], [-3.239, -9.811, 1.87], [-3.239, -2.605, 1.87], [-3.239, -4.585, 1.87], [-6.478, -2.605, 1.87], [-6.478, -4.585, 1.87], [-3.239, -5.218, 3.74], [-3.239, -7.198, 3.74], [-6.478, -5.218, 3.74], [-6.478, -7.198, 3.74], [-3.239, -10.444, 3.74], [-6.478, -1.973, 3.74], [-6.478, -10.444, 3.74], [-3.239, -1.973, 3.74], [-4.856, -7.847, 4.67], [-4.855, -9.826, 4.693], [-8.102, -7.823, 4.677], [-8.1, -9.802, 4.659], [-1.618, -2.598, 4.68], [-1.622, -4.583, 4.667], [-4.859, -2.608, 4.656], [-4.855, -4.585, 4.645], [-4.842, -5.251, 6.482], [-4.888, -0.005, 6.511], [-8.112, -5.22, 6.53], [-1.603, -0.0, 6.575], [-4.859, -1.979, 6.516], [-1.616, -1.984, 6.562], [-4.872, -7.228, 6.555], [-8.15, -7.203, 6.558], [-6.454, -4.575, 7.38], [-6.506, -9.829, 7.434], [-6.518, -7.861, 7.443], [-3.262, -4.604, 7.459], [-3.256, -2.618, 7.46], [-6.458, -2.591, 7.486], [-3.218, -9.839, 7.528], [-3.269, -7.866, 7.528], [-6.368, -5.27, 9.175], [-3.359, -0.003, 9.28], [-3.3, -5.246, 9.314], [-6.562, -7.209, 9.307], [-3.305, -1.995, 9.329], [-6.382, -0.011, 9.441], [-6.394, -2.0, 9.367], [-3.356, -7.222, 9.429], [-1.569, -4.582, 9.989], [-4.89, -9.835, 10.087], [-1.634, -2.537, 10.258], [-8.162, -7.695, 10.339], [-4.998, -7.894, 10.3], [-4.887, -4.748, 10.347], [-8.055, -9.659, 10.375], [-4.847, -2.708, 10.391], [-2.005, -0.29, 11.722], [-7.593, -4.827, 11.799], [-8.304, -6.474, 12.096], [-5.759, -7.694, 12.14], [-4.831, -5.466, 12.265], [-7.946, -9.789, 12.379], [-4.544, -2.612, 12.301], [-6.335, -0.641, 12.354], [-1.62, -2.533, 12.665], [-6.981, -6.984, 13.583], [-5.429, -8.617, 13.727], [-2.398, -5.333, 13.771], [-5.496, -1.734, 13.77], [-3.89, -3.459, 13.802], [-6.425, -4.259, 13.905], [-3.032, -0.7, 13.966], [-2.999, -7.917, 13.941], [-0.581, -0.02, 13.929], [-4.711, -5.994, 14.924], [-7.879, -9.475, 14.975], [-1.472, -2.592, 15.103], [-7.126, -5.203, 16.152], [-6.299, -7.772, 16.129], [-2.249, -6.878, 16.174], [-3.892, -1.689, 16.184], [-3.869, -8.629, 16.174], [-2.264, 0.094, 16.228], [-6.29, -0.807, 16.209], [-5.482, -3.402, 16.193], [-3.07, -4.299, 16.189], [-4.691, -6.03, 17.378], [-1.437, -2.559, 17.411], [-7.924, -9.517, 17.399], [-6.302, -4.308, 18.553], [-3.063, -0.808, 18.567], [-3.07, -7.778, 18.555], [-5.49, -1.69, 18.574], [-5.5, -8.639, 18.543], [-2.256, -5.173, 18.539], [-3.872, -3.422, 18.554], [-0.636, 0.068, 18.56], [-7.111, -6.909, 18.543], [-4.685, -6.048, 19.732], [-1.447, -2.553, 19.751], [-7.927, -9.52, 19.738], [-7.123, -5.186, 20.918], [-3.876, -1.69, 20.919], [-3.872, -8.657, 20.944], [-5.506, -3.431, 20.915], [-2.256, 0.076, 20.932], [-2.268, -6.911, 20.94], [-3.069, -4.305, 20.92], [-6.308, -0.81, 20.933], [-6.311, -7.782, 20.944], [-4.701, -6.046, 22.134], [-1.45, -2.565, 22.11], [-7.918, -9.516, 22.147], [-6.311, -4.311, 23.269], [-3.07, -0.807, 23.282], [-3.072, -7.783, 23.338], [-5.507, -1.682, 23.276], [-5.486, -8.651, 23.342], [-2.271, -5.189, 23.301], [-3.894, -3.428, 23.26], [-0.64, 0.067, 23.313], [-7.122, -6.918, 23.334], [-4.685, -6.062, 24.501], [-1.458, -2.566, 24.461], [-7.935, -9.515, 24.509]]}}], "notes_on_the_results": {"notes": ["at electron barriers under 0.37 eV the Fermi level is inside r²SCAN's own conduction band, whose electrons may hold the barrier up"]}, "run_times": ["structure search with the learned potential PET-MAD (227 atoms): 889 s on 16 vCPUs (Intel Xeon).", "r²SCAN relaxation in our DFT code (227 atoms): 2,173 s on 16 vCPUs (Intel Xeon).", "r²SCAN single point in our DFT code (227 atoms): 1,191 s on 60 vCPUs (AMD EPYC)."]}